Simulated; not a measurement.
{"formula": "Fe2Si", "space_group": "P-3m1", "property": "magnetocrystalline anisotropy and orbital moments", "method": {"name": "r²SCAN with spin–orbit coupling, in the projected form, by second variation, summed by tetrahedra", "program": "dft", "known_error": "On 20 ferromagnetic metals in our tests, given their measured structures and orders, it had the measured easy direction for 16 and the anisotropy constant within a factor of two for 10, but another order can reverse its sign. r²SCAN has no unique form for spins that can tilt. On 60 random magnets with small cells, in the DFT code but with smearing, older PAW data and coarser k-meshes, the spin–orbit part in its multicollinear form, which we trust less, differed from the projected form's by a median of 21%, and had the other sign for 6. In the projected form, second variation came within 10% of self-consistent runs for 56 of the 58 of those that had both."}, "notes": ["In the calculated order, spins are parallel out to 2.83 Å, and opposed in all of the Fe3–Fe3 pairs at 3.82 Å and in none of the Fe1–Fe1 pairs at 3.90 Å. An element's sites are numbered as they come in the structure. The real crystal's pattern can be another.", "The anisotropy is for 0 K, and includes the dipolar energy. We haven't tested the orbital moments against measurements.", "The remaining notes are on the crystal's structure and ground state.", "r²SCAN can give a metal moments that are too large, or that the real one lacks, and can choose the wrong order."], "structure": {"cell": {"a": 3.898, "c": 4.813}, "sites": [["Fe", "1a", 0, 0, 0], ["Fe", "1b", 0, 0, 0.5], ["Fe", "2d", "1/3", "2/3", 0.1789], ["Si", "2d", "1/3", "2/3", 0.6797]], "relaxed_in": "r²SCAN", "starting_structure": "a calculated one from the Materials Project"}, "values": {"anisotropy_constant_MJ_per_m3": -0.44, "anisotropy_energy_meV_per_magnetic_atom": -0.058, "easy_plane_at_right_angles_to": "c", "direction_is_clear_of_the_k_point_error": true, "orbital_moments_μB": {"spins along c": {"Fe1": 0.038, "Fe3": 0.017}, "spins along a": {"Fe1": 0.04, "Fe3": 0.011}}}, "ground_state": {"method": "r²SCAN", "program": "dft", "energy_above_hull_meV_per_atom": null, "magnetic_order": "antiferromagnetic"}, "notes_on_the_results": {"notes": ["Spin–orbit coupling is added to the collinear state by second variation. In r²SCAN the spin moments within atomic spheres are Fe1 ±2.82, Fe3 ±1.15 μB.", "The spins lie in the plane at right angles to c. Along c they cost 0.058 meV per magnetic atom more, so K = −0.44 MJ/m³, to within about 0.01 from the k-points and how they are summed.", "In meV per magnetic atom, the energy along a less that along c is made of +0.007 from spin–orbit coupling in second variation with smearing, +0.002 from removing the smearing and −0.067 from the dipolar fields between the atoms (without a sample's shape). Half the change in each element's spin–orbit energy is Fe +0.008, Si +0.000. That splits what two elements cause together equally between them, and would add up to the first part if second order were exact.", "Orbital moments are means over a site's atoms, projected on orthogonalised (Löwdin) atomic orbitals, in second variation, and positive where parallel to the atom's spin.", "The dipolar part is summed over the spin density of the run without spin–orbit coupling. It leaves out each atom's field on itself, taking an atom to be all the points that lie nearest to it.", "In its projected form, r²SCAN sees the spin density only along the direction that is being tested, so a tilt of the spins away from that direction has no exchange field.", "The finest k-mesh has 3,200 points. The directions' energies are summed on it by tetrahedra, which have no smearing but converge more slowly with the k-mesh. The density, the spin and orbital moments and the elements' shares have a Gaussian smearing of 0.1 eV. The PAW data and the cutoff, of 561 eV, are the defaults of the DFT code."]}, "run_times": {"this_property": ["r²SCAN single point (12 atoms, 400 k-points, spin-polarised): 19 s on 4 vCPUs (Intel Xeon).", "NumPy and SciPy, dipolar sum over the spin density: 5 s on 4 vCPUs (Intel Xeon).", "r²SCAN single point with force-theorem magnetic anisotropy, continued from the converged state (12 atoms, 400 k-points, 3,200-point k-mesh for the non-self-consistent bands, spin-polarised): 3.2 min on 4 vCPUs (Intel Xeon).", "Together these used 14 vCPU-minutes."]}}